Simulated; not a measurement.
{"formula": "Sc6As3P2Se", "space_group": "C2/m", "property": "orbital make-up of the electronic states", "method": {"name": "r²SCAN, with Löwdin's projections of the states", "program": "our DFT code", "known_error": "In our tests on 61 crystals, our DFT code and VASP agreed within 0.05 eV on a centre and 1 point on a share nine times in ten, but another choice of orbitals often changes a share by 10 to 60% of itself, and typically moves a centre by 0.1 eV, or by 0.3 for an early metal's d and 0.7 for a metal's p."}, "notes": ["Our DFT code projects the states on free atoms' orbitals, made orthogonal by Löwdin's method, and our own script averages over energy, so counts and shares are approximate.", "A shell's centre is the mean energy of the middle 80% of its filled states, over all its element's atoms, and its marks are the means around their 10% and 90% points. Its count includes its share of the bonds, so a formally empty shell has one too.", "Energies are from the Fermi level, and states are counted down to −17 eV. A shell may have gaps between its marks, so its centre is a mean and needn't be a level. Weight in a distant band can pull a mark far out, and the centre too.", "Densities of states are of both spins, and are converged to about 5%, except beside narrow peaks and in dips. Those at the Fermi level are averaged over about 0.1 eV, so beside a steep edge they take in its tail.", "The rest of the states lies in shells that aren't named, such as most elements' outer s, or in no orbital, as between the atoms. Most metals' empty p shells aren't projected on, so their neighbours' counts and shares take in part of that weight.", "The d shell of Sc is wide enough to take in part of the neighbours' states, so its weight in the filled states and at the Fermi level can be too high.", "These states are calculated without spin–orbit coupling, which would split Se 4p."], "structure": {"cell": {"a": 16.694, "b": 3.83, "c": 7.671, "beta": 103.24}, "sites": [["Sc", "4i", 0.1691, 0, 0.0791], ["Sc", "4i", 0.1704, 0, 0.5914], ["Sc", "4i", 0.4972, 0, 0.2404], ["As", "2a", 0, 0, 0], ["As", "4i", 0.3354, 0, 0.6666], ["P", "4i", 0.3334, 0, 0.1672], ["Se", "2c", 0, 0, 0.5]], "relaxed_in": "r²SCAN", "starting_structure": "a calculated one from the Alexandria database"}, "values": {"filled_shells": {"Sc 3d": {"electrons_per_atom": 1.8, "centre_eV": -3.06, "lower_mark_eV": null, "upper_mark_eV": -1.1}, "As 4s": {"electrons_per_atom": 1.6, "centre_eV": -11.16, "lower_mark_eV": -11.8, "upper_mark_eV": -10.1}, "As 4p": {"electrons_per_atom": 4.1, "centre_eV": -3.02, "lower_mark_eV": -4.8, "upper_mark_eV": -1.7}, "P 3p": {"electrons_per_atom": 4.1, "centre_eV": -3.14, "lower_mark_eV": -4.7, "upper_mark_eV": -1.9}, "Se 4p": {"electrons_per_atom": 4.8, "centre_eV": -4.68, "lower_mark_eV": -5.7, "upper_mark_eV": -2.9}}, "states_at_the_fermi_level_per_eV_per_atom": 0.18, "mean_states_per_eV_per_atom_in_ranges_from_the_fermi_level": {"−1.5 to 0 eV": 0.13, "−0.3 to 0 eV": 0.16, "0 to 0.3 eV": 0.24, "0 to 1.5 eV": 0.53}, "shares_at_the_fermi_level_percent": {"Sc 3d": 81, "As 4p": 7, "P 3p": 4, "Se 4p": 2, "the rest": 6}, "states_at_the_fermi_level_per_eV_per_atom_of_its_element": {"Sc 3d": 0.29, "As 4s": 0.001, "As 4p": 0.05, "P 3p": 0.044, "Se 4p": 0.039}}, "ground_state": {"method": "r²SCAN", "program": "our DFT code", "energy_above_hull_meV_per_atom": 8, "magnetic_order": "none"}, "notes_on_the_results": {"notes": ["Part of Sc 3d lies far down, among the s bands, which pull its lower mark down to −8.0 eV, so that isn't given as a value.", "Within 1.5 eV of the Fermi level the density of states, per eV and atom and averaged over about 0.1 eV, is highest (1.08) at the upper end of that range. Within 1.5 eV of the Fermi level it is lowest (0.089) at −0.85 eV."]}, "run_times": {"this_property": ["Our DFT code, r²SCAN single point with density of states (12 atoms, 500 k-points, 2,916-point k-mesh for the density of states): 92 s on 16 vCPUs (AMD EPYC)."]}}